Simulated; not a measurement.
{"film": "amorphous InGaZnO₄", "defect": "one H in an oxygen vacancy", "method": "Plane-wave PAW DFT in VASP 6.6.1, with the potentials In_d, Ga_d_GW, Zn, O and H, at 450 eV, in a periodic amorphous cell of about 72 metal atoms, made self-consistent at the one k-point (¼, ¼, ¼). Each run begins with a rough one in PBEsol, which in a charged cell gives a BRMIX warning, as it starts from neutral atoms. Every run is a single point at a structure that r²SCAN relaxed in our DFT code, in a cell that a learned potential had quenched. A defect's structure is a minimum from a search about one site. It needn't be the lowest there, nor its charge the stable one. The cell has one defect for about 100 O, and a uniform background cancels any charge. Its O are matched to the perfect film's by the least movement, which also names any vacant site, and a distance from the defect is from the nearest of that site and its H. r²SCAN and LAK are meta-GGAs, and HSE06 is a screened hybrid. A shift is a core electron's binding energy, as XPS sees it, less its element's mean in the perfect cell. An initial-state shift has no hole, and is that of the depth of r²SCAN's 1s level, for the metals too. A shift with the hole comes from the cost in total energy of taking an electron from one atom's O 1s, In 3d, Ga 2p or Zn 2p shell and out of the cell, while the valence electrons relax, without spin, and the atoms and the other core electrons are held. That cost less the 1s level's depth is set against its mean over eight O, or two atoms of that metal, drawn at random from the perfect cell, and the difference is added to the initial-state shift. A defect's cell is aligned with the perfect one on the levels of the half of the atoms that lie furthest from the defect. The atoms described are any hydroxyl's O, the nearest metal to any H on metal and, where electrons are trapped, the nearby metal or pair of metals whose spheres gain most s electrons in r²SCAN. Beside an H, those must also match the metals that hold the electrons in our DFT code. If that leaves no O or no metal, the most changed one is added, which is that within 4 Å whose 1s level the defect moves most, up or down. In, Ga and Zn count as bonded to O within 2.65, 2.35 and 2.5 Å, and to H within 2.45, 2.2 and 2.25, and H to O within 1.3.", "film's_making": "The film is modelled by 8 cubic, periodic and stoichiometric cells of 168 atoms, with no surface and no hydrogen of their own. A learned potential cooled each from a melt, at 10 K/ps from 1,900 to 700 K, at no pressure. r²SCAN relaxed the cells to zero pressure, though a cube keeps a shear stress of about 1 GPa, and aged them: it put a vacancy (neutral, and +2) or a proton at each O, or a hydride beside each metal atom, relaxed, undid that and relaxed again, and kept any form that was over 0.04 eV lower with no O–O or metal–metal bond. A wider search can still find lower ones. A sputtered or ALD film isn't made so, and its structure may differ.", "known_errors": "An initial-state shift can have the wrong sign beside a defect: in our first 450 or so defects, r²SCAN's hole added 0.4 to 1.0 eV at a hydroxyl, and took 0.3 to 1.0 eV from a metal with trapped electrons, 0.2 ± 0.1 from a hydride's metal and 0.1 ± 0.2 from an O beside a vacancy. Beside a charged defect that was alone, with no free carriers, the shifts would be roughly 0.2 eV higher for each positive charge and lower for each negative one, which can be 100% of them, and that isn't added. The few drawn atoms leave the zero of the shifts with a hole unsure by about 0.04 eV, or 8% of a shift of 0.5 eV. In five defects' cells, a cutoff of 600 eV or four k-points moved r²SCAN's shifts by at most 0.01 eV, or 2% of their mean size. Between gases, such shifts were within about 5% of those of PySCF with all electrons, though each metal had only two or three gases. No larger cell was tried, and no second code has repeated a film.", "lab_check": "Against hydroxyls' measured O 1s shifts in eight crystalline hydroxides and oxyhydroxides, r²SCAN's were 14% (0.16 eV) off on average, mostly too small, which passes our bar of 25%. LAK's and HSE06's were 12% off. In amorphous InGaZnO₄, ZnGa₂O₄ and ZnAl₂O₄, seven separations of O 1s from a metal's line, less the same in that metal's own oxide, were 92% (0.23 eV) off in r²SCAN, which misses that bar, though the sources themselves scatter by 0.1 to 0.3 eV. The shifts of metal–metal bonds in GaSe and InSe had the right sign and were 33% too small, but are too few for a test. No shift at a vacancy or a hydride was checked.", "series": "XPS shifts: single H atoms in oxygen vacancies in amorphous InGaZnO₄", "cell": {"name": "cell 6, site 161", "atoms_with_no_defect": "In24 Ga24 Zn24 O96", "side_Å": 12.75, "film's_density_g/cm³": 5.84}, "charge": "+1", "hydrogen_is": "H on metal", "metals_about_the_vacant_site_in_the_perfect_film": "InGa3", "atoms_within_4_Å_of_the_defect_or_described_below,_by_their_numbers_in_this_cell,_xyz_in_Å": "the vacant site: 0.20 -0.69 0.45; H 167: 0.00 0.00 0.00; Ga 42: -1.45 0.46 0.40; Ga 28: 0.85 -2.06 -1.30; O 140: 0.16 -3.04 0.17; O 95: 2.35 -1.47 -0.28; Ga 35: 0.08 -2.60 1.96; In 22: 2.46 0.36 0.74; O 150: 1.87 1.94 -0.50; O 103: -2.63 -1.00 0.09; O 142: -1.61 0.91 2.17; O 147: -0.11 -1.22 3.28; O 101: -2.24 1.80 -0.60; O 104: -0.95 -1.81 -2.20; O 125: 1.28 1.52 2.39; O 97: 1.42 -0.68 -2.70; In 4: 1.80 1.46 -2.50; Ga 31: -2.67 -1.47 -1.68; O 128: -1.66 -3.18 2.16; O 135: 3.01 -0.69 2.62; O 96: 1.56 -3.32 2.75; Zn 50: -0.17 -0.78 -3.72; O 145: -0.16 2.42 -2.97; In 13: -0.31 0.94 3.90; Ga 30: -1.74 2.78 -2.06; Zn 58: -1.37 -4.26 0.27", "atoms": [{"line": "O 1s of atom 95", "is": "the most changed O within 4 Å", "neighbours_(and_how_many_O_each_metal_has)": "Ga at 1.91 Å (5 O), In at 2.10 Å (5 O), In at 2.17 Å (6 O)", "from_the_defect_Å": 2.4, "in_the_perfect_film": "Ga at 1.92 Å (6 O), In at 2.10 Å (6 O), In at 2.12 Å (6 O)", "moved_from_there_Å": 0.23, "initial-state_shift_in_r²SCAN_eV": -0.16, "of_which_the_change_from_the_perfect_film_eV": 0.46, "shift_with_the_hole_eV": {"r²SCAN": -0.27, "LAK": -0.25, "HSE06": -0.26}}, {"line": "Ga 2p of atom 42", "is": "the nearest metal to an H on metal", "neighbours": "O at 1.83, 1.85 and 1.90 Å; H at 1.58 Å; nearest metal Ga at 3.09 Å", "from_the_defect_Å": 1.58, "in_the_perfect_film": "O at 1.83, 1.85, 1.88 and 1.89 Å; nearest metal Ga at 3.08 Å", "moved_from_there_Å": 0.18, "initial-state_shift_in_r²SCAN_eV": 0.05, "of_which_the_change_from_the_perfect_film_eV": -0.06, "shift_with_the_hole_eV": {"r²SCAN": -0.04, "LAK": -0.08, "HSE06": -0.06}}], "other_atoms_within_4_Å": {"columns": "the atom (and its neighbours), its distance from the defect in Å, its initial-state shift in r²SCAN, and the change in that from the perfect film, in eV", "rows": ["Ga 28 (5 O, was 6 O) 2.32 0.29 0.14", "O 140 (Ga2Zn, was InGa2Zn2) 2.36 0.26 0.35", "Ga 35 (4 O, was 5 O) 2.43 0.33 0.25", "In 22 (5 O, was 6 O) 2.51 0.15 0.21", "O 150 (In3) 2.75 -0.51 0.05", "O 103 (Ga2Zn) 2.81 0.06 0.07", "O 142 (In2Ga) 2.85 -0.11 0.04", "O 147 (In3Ga) 2.89 0.49 0.39", "O 101 (Ga2Zn) 2.94 0.01 -0.01", "O 104 (Ga2Zn2) 3.00 0.26 0.01", "O 125 (In2GaZn) 3.11 0.26 0.14", "O 97 (InGa2Zn) 3.12 0.58 0.10", "In 4 (6 O) 3.41 -0.21 0.08", "Ga 31 (4 O) 3.48 0.17 0.00", "O 128 (InGaZn2) 3.55 -0.19 0.05", "O 135 (In2GaZn) 3.55 -0.22 0.12", "O 96 (In2GaZn) 3.75 0.07 0.43", "Zn 50 (4 O) 3.81 0.04 0.00", "O 145 (In3Ga) 3.83 0.42 0.05", "In 13 (6 O) 3.84 0.57 0.18", "Ga 30 (4 O) 3.87 0.19 0.03", "Zn 58 (4 O) 3.91 0.29 0.19"]}, "initial-state_shifts_in_r²SCAN_of_the_cell's_95_O": {"mean_change_from_the_perfect_film_of_the_14_within_4_Å_eV": 0.16, "greatest_eV": {"here": 0.77, "at_the_same_sites_in_the_perfect_film": 0.78}, "number_over_+0.8_eV": {"here": 0, "at_the_same_sites_in_the_perfect_film": 0}}, "rough_addition_to_the_shifts_beside_the_defect_if_it_were_alone,_with_no_background_or_free_carriers,_as_a_point_charge_in_the_film's_calculated_static_permittivity_eV": 0.2, "mean_seconds_for_one_hole_on_16_vCPUs,_with_the_last_two_starting_from_r²SCAN's_orbitals": {"the start in PBEsol": 316, "r²SCAN": 529, "LAK": 530, "HSE06": 3502}, "run_times": ["r²SCAN ground state, with core levels and field gradients, in VASP, 2 runs (168 atoms): 497 to 658 s each on 16 vCPUs (AMD EPYC, Intel Xeon).", "single points with a core hole in r²SCAN, then LAK, then HSE06, in VASP, 2 runs (168 atoms): 4,500 to 5,258 s each on 16 vCPUs (AMD EPYC, Intel Xeon).", "LAK ground state, with core levels and field gradients, in VASP (168 atoms): 771 s on 16 vCPUs (AMD EPYC).", "HSE06 ground state, with core levels and field gradients, in VASP (168 atoms): 3,584 s on 16 vCPUs (AMD EPYC)."]}